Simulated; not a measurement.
{"formula": "La5Y2Mg", "space_group": "Fmm2", "property": "magnetic moments under pressure", "method": {"name": "r²SCAN, from cells of slightly less and more volume with the shape and atoms relaxed, at 0 K", "program": "dft", "known_error": "In our tests of r²SCAN on three strongly magnetic metals, the net moment's fall with pressure was within 12% of the measured one in two of them, but three times too small in YFe₂, and in 29 crystals whose d ln m/d ln V was 1 or more, another meta-GGA found no magnetic order in half, and typically differed by a factor of two in the rest."}, "caution": "Some of these results are doubtful; see the notes after them.", "values": {"log_moment_slope_with_log_volume": 8.11, "hydrostatic_bulk_modulus_GPa": 27.7}, "structure": {"cell": {"a": 7.446, "b": 11.585, "c": 12.893}, "sites": [["La", "4a", 0, 0, 0], ["La", "8b", 0.25, 0.25, 0.0956], ["La", "8d", 0.2292, 0, 0.7621], ["Y", "8c", 0, 0.2363, 0.3502], ["Mg", "4a", 0, 0, 0.5071]], "relaxed_in": "r²SCAN", "starting_structure": "a calculated one from the Alexandria database"}, "ground_state": {"method": "r²SCAN", "program": "dft", "energy_above_hull_meV_per_atom": 33, "magnetic_order": "ferromagnetic", "kind_of_order_is_decided_in_this_method": false}, "notes_on_the_results": {"notes": ["With 2% less and more volume (steps of 0.02 in ln V), and the shape and atoms relaxed, in the same magnetic order, the pressure changes by +0.57 and −0.54 GPa, which is a bulk modulus of 27.7 GPa. Each 1% of volume changes a by 0.33%, b by 0.35% and c by 0.32%.", "The integral of the spin density's size, which is 0.17 μB per atom, changes by −17.83% when squeezed and by +14.60% when stretched, so d ln m/d ln V is 8.11. The net moment changes by −0.120 and +0.087 μB per formula unit.", "Its elastic constants didn't settle whether the structure is mechanically stable, and these results are for it with its symmetry kept.", "The remaining notes are on the crystal's structure and ground state.", "The magnetic order is undecided, since the lowest states are too close to rank with confidence. DFT often gives a metal weak moments that the real one lacks, so this one's may not be real."]}, "run_times": {"this_property": ["r²SCAN relaxation in a fixed cell, 6 runs (8 atoms, 7×7×7 k-mesh, spin-polarised): from 82 s (3 steps) to 2.6 min (4 steps) on 16 vCPUs, summing to 11 min."]}}